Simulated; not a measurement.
{"formula": "Ti6Fe7Al16", "space_group": "Fm-3m", "property": "a calculation that gave no result", "of": {"calculation": "magnetocrystalline anisotropy", "settings": {"functional": "r2SCAN", "self-consistent": false}}, "method": {"name": "magnetocrystalline anisotropy, for the crystal as relaxed in r²SCAN", "program": "dft"}, "notes": ["The remaining notes are on the crystal's structure and ground state.", "r²SCAN puts the magnetic metals Cr, Fe and Co too low in energy beside many of their compounds, so one that has been made can seem unstable, most of all where that element is among its competing phases.", "r²SCAN can give a metal moments that are too large, or that the real one lacks, and can choose the wrong order."], "caution": "The crystal's structure or ground state is in some doubt; see the notes after the results.", "structure": {"cell": {"a": 11.856}, "sites": [["Ti", "24e", 0.2953, 0, 0], ["Fe", "4a", 0, 0, 0], ["Fe", "24d", 0, 0.25, 0.25], ["Al", "32f", 0.1188, 0.1188, 0.1188], ["Al", "32f", 0.3408, 0.3408, 0.3408]], "relaxed_in": "r²SCAN", "starting_structure": "a calculated one from the Materials Project"}, "ground_state": {"method": "r²SCAN", "program": "dft", "energy_above_hull_meV_per_atom": 51, "magnetic_order": "ferrimagnetic"}, "notes_on_the_results": {"notes": ["The anisotropy is not settled, since the spins' response to spin–orbit coupling comes out unstable. An unstable response may be the method's fault, or the calculated collinear order may be no minimum.", "The remaining notes are on the crystal's structure and ground state.", "A non-collinear magnetic order, of which none was calculated, is likely to be lower.", "In its magnetic order, a distortion strains the crystal by up to 0.8% and shifts atoms by up to 0.05 Å, which is averaged out in the structure that is given."]}, "run_times": {"this_calculation": ["r²SCAN single point with force-theorem magnetic anisotropy, stopped by an error, 3 runs (29 atoms, 5×5×5 k-mesh, spin-polarised): 77 s to 3.9 min each on 16 vCPUs, summing to 7.0 min."]}}